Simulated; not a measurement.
{"formula": "Hf2TaVGe2", "space_group": "Immm", "property": "relaxed structure and formation energy", "method": {"name": "r²SCAN", "program": "dft", "known_error": "On alloys and other crystals with few anions or none in our tests, it missed measured formation enthalpies by 0.05 eV per atom and volumes by 1.5% on average. Its competing phases and elements may have used any of our builds. Put on one zero, their energies agreed within 0.13 meV per atom in nine of ten, but about one magnetic run in fifty ended in another state."}, "notes": ["A learned potential took the relaxation's first steps, and DFT finished it. No distortion of lower symmetry was looked for, except any that an order of spins or orbitals brings, so the crystal may be unstable against one.", "The values with spin–orbit coupling rest on a further run, with no atom moved. All the others leave it out.", "The hull is built from a list of measured and predicted phases of these elements, in the same method. Most of those were relaxed by a learned potential and then loosely by DFT, which in a few left the potential's cell as it was.", "In our tests the cohesive energies of 22 transition metals missed by 0.4 eV per atom on average, and a compound carries its elements' errors in proportion.", "The states at the Fermi level are averaged over about 0.1 eV.", "Our list of phases has no other structure of this formula, so none was compared."], "structure": {"cell": {"a": 3.648, "b": 3.889, "c": 14.589}, "sites": [["Hf", "4i", 0, 0, 0.1772], ["Ta", "2b", 0, 0.5, 0.5], ["V", "2d", 0.5, 0, 0.5], ["Ge", "4i", 0, 0, 0.3682]], "relaxed_in": "r²SCAN", "before_relaxation": {"source": "a calculated one from the Open Quantum Materials Database", "space_group": "Immm", "cell": {"a": 3.647, "b": 3.918, "c": 14.645}, "sites": [["Hf", "4i", 0, 0, 0.1772], ["Ta", "2b", 0, 0.5, 0.5], ["V", "2d", 0.5, 0, 0.5], ["Ge", "4i", 0, 0, 0.3681]]}}, "values": {"formation_energy_eV_per_atom": -0.671, "energy_above_hull_meV_per_atom": 0, "cohesive_energy_eV_per_atom": 6.19, "band_gap_eV": 0.0, "states_at_fermi_level_per_eV_per_atom": 0.41, "unenhanced_sommerfeld_coefficient_mJ_per_K2_per_mol_of_atoms": 0.96, "density_g_per_cm3": 11.78, "volume_Å3_per_atom": 17.25, "magnetic_order": "none", "formation_energy_with_spin_orbit_eV_per_atom": -0.671, "band_gap_with_spin_orbit_eV": 0.0, "states_at_fermi_level_with_spin_orbit_per_eV_per_atom": 0.42, "dimensions_of_bonding": 3, "is_polar": false, "nearest_neighbours_Å": {"V–Ge": 2.65, "Ta–V": 2.67, "Hf–Ge": 2.75}, "neighbours": {"Hf": "5 Ge (4 at 2.75 and 1 at 2.79 Å), 2 Ta at 3.16 Å, 2 V at 3.23 Å and 6 Hf (4 at 3.41 and 2 at 3.65 Å)", "Ta": "4 V at 2.67 Å, 4 Ge at 2.73 Å and 4 Hf at 3.16 Å [distorted cuboctahedron]", "V": "4 Ge at 2.65 Å, 4 Ta at 2.67 Å and 4 Hf at 3.23 Å", "Ge": "2 V at 2.65 Å, 2 Ta at 2.73 Å and 5 Hf (4 at 2.75 and 1 at 2.79 Å)"}, "shortest_distances_of_other_pairs_Å": {"Ta–Ta": 3.65, "V–V": 3.65, "Ge–Ge": 3.65}, "lowest_mixture_of_other_formulas": [{"formula": "HfTaGe", "space_group": "Pnma", "share_of_atoms": 0.5, "formation_energy_eV_per_atom": -0.641, "structure_is_by_analogy": true}, {"formula": "HfVGe", "space_group": "P4/nmm", "share_of_atoms": 0.5, "formation_energy_eV_per_atom": -0.695, "structure_is_from": "the Materials Project"}], "energy_above_that_mixture_meV_per_atom": -3}, "notes_on_the_results": {"notes": ["The formation energy is relative to hcp Hf, bcc Ta, bcc V and diamond Ge.", "The relaxed crystal is itself among the listed phases, one from OQMD.", "No lower state came from starting with parallel or opposed spins. The first, coarse run had moments, which died in the relaxation."]}, "run_times": {"relaxation_and_ground_state": ["The learned potential PET-OMat, first guess at the structure, which DFT may not use (6 atoms): 13 s on 4 vCPUs (AMD EPYC).", "r²SCAN single point, 10 runs: from 8 s (6 atoms, 400 k-points, light settings) to 30 s (12 atoms, 160 k-points, spin-polarised, light settings) on 4 vCPUs (AMD EPYC), summing to 2.5 min.", "r²SCAN single point, 3 runs (12 atoms, 200 k-points, spin-polarised, light settings): 17 to 19 s each on 16 vCPUs (AMD EPYC), summing to 53 s.", "r²SCAN relaxation, 3 runs (6 atoms, 5 steps): from 14 s to 19 s (both of those: 384 k-points, spin-polarised) on 16 vCPUs (AMD EPYC), summing to 51 s.", "r²SCAN single point with band energies (6 atoms, 480 k-points, bands at 327 k-points): 12 s on 16 vCPUs (AMD EPYC).", "r²SCAN single point with density of states (6 atoms, 243 k-points, 1,944-point k-mesh for the density of states): 13 s on 4 vCPUs (AMD EPYC).", "r²SCAN+SOC single point with density of states (6 atoms, 243 k-points, 1,944-point k-mesh for the density of states): 27 s on 16 vCPUs (AMD EPYC).", "Together these used 50 vCPU-minutes."]}}